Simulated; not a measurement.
{"material": "amorphous Si₇₁N₂₃C₆ at 2.488 g/cm³", "family": "covalent amorphous films", "design": {"base": "Si", "second": "N", "second_percent": 23, "third": "C", "third_percent": 6, "fourth": null, "fourth_percent": 0, "packing": 97}, "nominal_atomic_percent": {"C": 6.0, "N": 23.0, "Si": 71.0}, "method": "One cell of this glass, which learned potentials quenched from the melt and DFT then relaxed. One cell's values scatter about the glass's. Springs hindered gas molecules from forming while it was hot, and where there is Si they also hinder any O from bonding to C or H. The density is an input. So fast a quench leaves far more dangling bonds than a real film has, and the composition may really crystallise or unmix. VASP then calculated the cells in r²SCAN+rVV10 at one k-point, without spin. A cell counts as relaxed if no force is over 0.15 eV/Å. A learned potential proposes how the ions follow a strain or a field, and directions in which it slides are pinned. That can leave one cell's modulus a fifth too high. The moduli are Voigt's averages, an upper bound. Neighbours are counted within 0.4 Å of the sum of their covalent radii but not across four-membered rings, and their means are over the atoms other than hydrogen. The mean bond length averages each kind of bond's median, and leaves out bonds to hydrogen. The formation energy is from the elements' crystals and molecules, whose runs had their own cutoff and k-meshes, with no correction. The electrons' responses are plain r²SCAN's. The spectrum is of independent electrons on a finer mesh, with the empty bands raised by HSE06's shift. The index is at 633 nm, from ε∞ in a finite field, with that spectrum's dispersion. A defect's absorption can pull a cell's index below √ε∞.", "check_against_measurements": {"summary": "Against measurements on deposited films, at their measured densities, this method's mean error, and its root-mean-square error in a change, were: Young's modulus 15% high and 31% (9 cases, and 4 with no value); index 31% high and 76% (10 cases, and 7 with no value); dielectric constant κ 4% low and 23% (13 cases, and 1 with no value). Over amorphous materials of all sorts, they were 1% high and 2% for 50 bond lengths, and 1% high and 13% for 53 coordination numbers. The index did no better than predicting no change. No formation energy or thermal conductivity was compared.", "properties": {"Young's modulus": {"bar": "missed, with an error in a change of 31%, against a bar of 22% and 143% for predicting no change", "least_change_taken_as_resolved": "37%"}, "dielectric constant κ": {"bar": "missed, with an error in a change of 23%, against a bar of 15% and 40% for predicting no change", "least_change_taken_as_resolved": "27%"}, "mean bond length": {"bar": "missed, with an error in a change of 2.7% among films, against a bar of 2% and 22% for predicting no change", "least_change_taken_as_resolved": "4%"}, "mean coordination number": {"bar": "missed, with an error in a change of 13% (15% among films), against a bar of 10% and 69% for predicting no change", "least_change_taken_as_resolved": "17%"}}, "failed": {"refractive index": "an error in a change of 76%, against a bar of 3.5% and 18% for predicting no change"}}, "atoms_in_the_cell": {"C": 6, "N": 22, "Si": 69}, "density_g_per_cm3": 2.488, "youngs_modulus_gpa": 150.69, "mean_coordination": 3.732, "mean_bond_length_angstrom": 2.106, "formation_energy_ev_per_atom": -0.171, "pressure_gpa": -3.789, "bulk_modulus_gpa": 83.468, "shear_modulus_gpa": 62.834, "failures": [], "structure_from_the_learned_potential": {"cubic_cell_side_angstrom": 11.566, "positions_angstrom": {"C": [[1.281, 2.055, 8.765], [8.805, 7.722, 11.515], [6.342, 1.479, 0.457], [11.099, 6.484, 1.606], [6.034, 7.715, 6.407], [2.518, 0.468, 6.362]], "N": [[9.789, 4.745, 11.196], [7.083, 9.736, 8.485], [7.164, 10.148, 1.28], [0.716, 10.578, 8.638], [6.81, 1.045, 9.112], [10.104, 9.504, 1.246], [10.198, 3.504, 9.105], [10.945, 2.482, 6.574], [4.996, 1.343, 6.93], [11.385, 11.248, 11.21], [8.349, 6.77, 0.989], [0.532, 8.518, 11.065], [4.5, 8.659, 9.076], [10.323, 0.56, 2.162], [8.558, 10.794, 10.6], [9.661, 1.844, 11.288], [7.485, 3.512, 10.26], [2.568, 9.924, 10.763], [3.482, 11.354, 8.711], [5.534, 10.669, 10.644], [4.898, 10.001, 6.667], [10.19, 0.741, 8.768]], "Si": [[1.275, 2.379, 3.864], [5.322, 5.001, 1.168], [10.288, 2.086, 1.34], [5.839, 11.306, 0.683], [3.234, 2.201, 2.317], [7.427, 5.859, 4.021], [11.007, 2.22, 8.311], [9.013, 5.843, 6.687], [10.93, 10.822, 5.434], [3.675, 7.207, 9.639], [2.492, 7.566, 5.51], [3.154, 8.007, 1.994], [4.723, 9.357, 3.256], [11.064, 5.67, 5.421], [8.555, 9.643, 0.378], [4.191, 3.205, 9.92], [1.402, 5.038, 10.496], [3.711, 5.549, 4.673], [7.958, 7.918, 6.081], [2.301, 8.266, 11.323], [1.16, 5.368, 1.301], [3.548, 2.113, 6.325], [6.545, 2.875, 1.589], [6.335, 2.171, 10.361], [3.381, 5.748, 2.307], [0.739, 6.951, 7.016], [5.677, 8.922, 7.823], [8.781, 3.592, 2.268], [10.264, 6.898, 8.363], [6.602, 1.693, 7.48], [4.903, 5.366, 10.463], [10.96, 7.125, 3.427], [8.505, 9.842, 7.4], [7.024, 9.558, 2.917], [2.229, 5.778, 8.412], [1.627, 10.601, 2.793], [8.091, 0.373, 6.28], [1.021, 2.938, 1.417], [7.001, 5.046, 9.494], [9.54, 5.481, 1.162], [9.624, 2.021, 5.533], [6.849, 6.708, 1.925], [4.63, 8.716, 5.524], [10.729, 8.041, 0.488], [6.267, 2.339, 3.835], [10.786, 5.027, 9.761], [1.937, 2.752, 10.443], [4.02, 10.199, 9.87], [9.664, 0.456, 3.784], [7.354, 0.147, 4.084], [7.05, 4.366, 7.216], [0.586, 3.561, 5.849], [1.429, 8.385, 3.576], [11.196, 10.86, 1.381], [4.12, 11.424, 7.102], [8.666, 7.968, 3.859], [1.882, 0.296, 8.188], [3.95, 3.18, 4.336], [8.538, 6.966, 9.819], [0.863, 10.141, 10.343], [9.926, 0.363, 10.446], [2.264, 3.429, 7.75], [5.846, 5.935, 5.779], [1.377, 0.242, 4.871], [3.863, 11.351, 2.235], [8.171, 3.647, 4.496], [7.002, 10.973, 9.7], [10.659, 10.852, 7.843], [9.165, 3.286, 10.493]]}}, "structure_relaxed_by_dft": {"cubic_cell_side_angstrom": 11.566, "positions_angstrom": {"C": [[1.327, 2.046, 8.793], [8.802, 7.725, 11.538], [6.327, 1.47, 0.447], [11.123, 6.472, 1.599], [6.051, 7.687, 6.445], [2.517, 0.471, 6.353]], "N": [[9.591, 5.057, 10.97], [7.083, 9.724, 8.513], [7.155, 10.135, 1.281], [0.71, 10.585, 8.642], [6.792, 1.029, 9.095], [10.092, 9.516, 1.265], [10.265, 3.511, 9.121], [10.977, 2.518, 6.586], [5.009, 1.324, 6.867], [11.371, 11.278, 11.227], [8.349, 6.807, 1.092], [0.529, 8.554, 11.097], [4.489, 8.653, 9.105], [10.297, 0.59, 2.129], [8.565, 10.828, 10.614], [9.679, 1.943, 11.273], [7.451, 3.501, 10.204], [2.562, 9.963, 10.771], [3.494, 11.338, 8.686], [5.531, 10.665, 10.651], [4.904, 9.974, 6.676], [10.201, 0.766, 8.767]], "Si": [[1.307, 2.43, 3.86], [5.336, 4.962, 1.117], [10.324, 2.136, 1.33], [5.831, 11.304, 0.692], [3.257, 2.158, 2.312], [7.404, 5.895, 4.013], [11.074, 2.228, 8.318], [8.975, 5.787, 6.674], [10.869, 11.166, 5.467], [3.621, 7.214, 9.651], [2.483, 7.54, 5.544], [3.149, 7.986, 2.004], [4.756, 9.303, 3.28], [10.968, 5.62, 5.331], [8.547, 9.638, 0.369], [4.155, 3.173, 9.863], [1.474, 4.949, 10.538], [3.708, 5.555, 4.664], [7.975, 7.915, 6.099], [2.295, 8.31, 11.341], [1.187, 5.348, 1.309], [3.538, 2.125, 6.315], [6.529, 2.881, 1.562], [6.296, 2.151, 10.346], [3.432, 5.747, 2.283], [0.705, 6.781, 6.982], [5.679, 8.906, 7.854], [8.768, 3.611, 2.188], [10.244, 6.833, 8.355], [6.595, 1.672, 7.465], [4.814, 5.34, 10.456], [10.945, 7.122, 3.427], [8.49, 9.839, 7.426], [7.043, 9.609, 2.945], [2.22, 5.723, 8.427], [1.614, 10.577, 2.829], [8.076, 0.357, 6.273], [1.073, 2.907, 1.349], [6.899, 5.027, 9.457], [9.541, 5.524, 1.153], [9.647, 2.001, 5.554], [6.775, 6.648, 1.92], [4.643, 8.679, 5.546], [10.725, 8.052, 0.513], [6.307, 2.42, 3.839], [10.915, 5.036, 9.67], [1.941, 2.636, 10.555], [4.021, 10.213, 9.872], [9.573, 0.496, 3.708], [7.282, 0.196, 4.098], [7.008, 4.341, 7.187], [0.565, 3.587, 5.75], [1.425, 8.363, 3.598], [11.185, 10.866, 1.391], [4.126, 11.408, 7.068], [8.642, 7.971, 3.874], [1.898, 0.298, 8.184], [3.96, 3.176, 4.325], [8.679, 6.561, 10.084], [0.854, 10.173, 10.358], [9.916, 0.414, 10.456], [2.564, 3.373, 8.004], [5.84, 5.922, 5.765], [1.413, 0.298, 4.835], [3.867, 11.297, 2.248], [8.278, 3.677, 4.44], [7.002, 10.973, 9.716], [10.655, 10.859, 7.873], [9.133, 3.357, 10.425]]}}, "run_times": ["melt and quenches on learned NEPs in LAMMPS, and an anneal on PET-MAD-S 1.6, 6 runs (97 to 103 atoms): 2,375 to 4,471 s each on 4 vCPUs (AMD EPYC, Intel Xeon).", "r²SCAN+rVV10 relaxation in VASP, 6 runs (97 to 103 atoms): 594 to 1,537 s each on 16 vCPUs (AMD EPYC, Intel Xeon).", "r²SCAN response to a field in VASP, 4 runs (97 to 103 atoms): 884 to 2,926 s each on 16 vCPUs (AMD EPYC, Intel Xeon).", "r²SCAN+rVV10 force constants in VASP, 4 runs (97 to 103 atoms): 679 to 870 s each on 16 vCPUs (AMD EPYC, Intel Xeon).", "r²SCAN+rVV10 elastic constants in VASP, 6 runs (97 to 103 atoms): 878 to 1,336 s each on 16 vCPUs (AMD EPYC, Intel Xeon).", "HSE06 levels in VASP, 4 runs (97 to 103 atoms): 110 to 133 s each on 16 vCPUs (AMD EPYC, Intel Xeon).", "r²SCAN optical spectrum in VASP, 4 runs (97 to 103 atoms): 498 to 613 s each on 16 vCPUs (AMD EPYC)."]}